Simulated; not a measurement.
{"formula": "CaMoNiP2", "space_group": "I-4m2", "property": "orbital make-up of the electronic states", "method": {"name": "r²SCAN, with Löwdin's projections of the states", "program": "our DFT code", "known_error": "In our tests on 61 crystals, our DFT code and VASP agreed within 0.05 eV on a centre and 1 point on a share nine times in ten, but another choice of orbitals often changes a share by 10 to 60% of itself, and typically moves a centre by 0.1 eV, or by 0.3 for an early metal's d and 0.7 for a metal's p."}, "notes": ["Our DFT code projects the states on free atoms' orbitals, made orthogonal by Löwdin's method, and our own script averages over energy, so counts and shares are approximate.", "A shell's centre is the mean energy of the middle 80% of its filled states, over all its element's atoms, and its marks are the means around their 10% and 90% points. Its count includes its share of the bonds, so a formally empty shell has one too.", "Energies are from the Fermi level, and states are counted down to −12 eV, or −17 for Mo 4d and P 3p. A shell may have gaps between its marks, so its centre is a mean and needn't be a level. Weight in a distant band can pull a mark far out, and the centre too.", "Densities of states are of both spins, and are converged to about 5%, except beside narrow peaks and in dips. Those at the Fermi level are averaged over about 0.1 eV, so beside a steep edge they take in its tail.", "The rest of the states lies in shells that aren't named, such as most elements' outer s, or in no orbital, as between the atoms. Most metals' empty p shells aren't projected on, so their neighbours' counts and shares take in part of that weight.", "The empty d shell of Ca is projected on for the shares, and not for the counts.", "The d shell of Ca is wide enough to take in part of the neighbours' states, so its weight at the Fermi level can be too high."], "structure": {"cell": {"a": 3.895, "c": 11.327}, "sites": [["Ca", "2a", 0, 0, 0], ["Mo", "2c", 0, 0.5, 0.25], ["Ni", "2d", 0, 0.5, 0.75], ["P", "4e", 0, 0, 0.3619]], "relaxed_in": "r²SCAN", "starting_structure": "a calculated one from the Alexandria database"}, "values": {"filled_shells": {"Mo 4d": {"electrons_per_atom": 5.7, "centre_eV": -2.95, "lower_mark_eV": -7.0, "upper_mark_eV": -0.4}, "Ni 3d": {"electrons_per_atom": 8.9, "centre_eV": -2.31, "lower_mark_eV": -4.3, "upper_mark_eV": -1.0}, "P 3p": {"electrons_per_atom": 3.9, "centre_eV": -4.33, "lower_mark_eV": -6.0, "upper_mark_eV": -1.9}}, "states_at_the_fermi_level_per_eV_per_atom": 0.42, "mean_states_per_eV_per_atom_in_ranges_from_the_fermi_level": {"−1.5 to 0 eV": 0.67, "−0.3 to 0 eV": 0.51, "0 to 0.3 eV": 0.4, "0 to 1.5 eV": 0.53}, "shares_at_the_fermi_level_percent": {"Mo 4d": 47, "P 3p": 16, "Ni 3d": 13, "Ca 3d": 11, "the rest": 12}, "states_at_the_fermi_level_per_eV_per_atom_of_its_element": {"Ca 3d": 0.23, "Mo 4d": 0.99, "Ni 3d": 0.28, "P 3p": 0.17}}, "ground_state": {"method": "r²SCAN", "program": "our DFT code", "energy_above_hull_meV_per_atom": 88, "magnetic_order": "none"}, "notes_on_the_results": {"notes": ["Within 1.5 eV of the Fermi level the density of states, per eV and atom and averaged over about 0.1 eV, is highest (1.34) at −1.10 eV. It stays above half of that from −1.38 to −0.98 eV. Within 1.5 eV of the Fermi level it is lowest (0.39) at +0.25 eV."]}, "run_times": {"this_property": ["Our DFT code, r²SCAN single point with density of states, 2 runs (5 atoms, 10×10×10 k-mesh, 18×18×18 k-mesh for the density of states): 23 to 24 s each on 16 vCPUs (Intel Xeon).", "Of these, the runs added for the analysis of the shells (methods run: r²SCAN) used 6.1 vCPU-minutes.", "Of these, the runs added for the analysis of the Fermi level (methods run: r²SCAN) used 6.4 vCPU-minutes.", "A calculation may also rest on runs that weren't added for it."]}}